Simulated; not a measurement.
{"formula": "Ti2SnC", "space_group": "R-3m", "property": "band gap", "method": {"name": "HSE06, without phonons or spin–orbit coupling", "program": "dft", "known_error": "In our tests HSE06 closed several narrow gaps, of up to 0.3 eV, and an optical one of 0.75 eV. A zero can also be false where the real crystal has a lower symmetry."}, "caution": "The crystal's structure or ground state is in some doubt; see the notes after the results.", "values": {"band_gap_eV": 0.0, "band_gap_with_spin_orbit_eV": null}, "structure": {"cell": {"a": 3.175, "c": 20.735}, "sites": [["Ti", "6c", 0, 0, 0.2193], ["Sn", "3a", 0, 0, 0], ["C", "3b", 0, 0, 0.5]], "relaxed_in": "r²SCAN", "starting_structure": "a calculated one from the Alexandria database"}, "ground_state": {"method": "r²SCAN", "program": "dft", "energy_above_hull_meV_per_atom": 50, "band_gap_eV": 0.0, "band_gap_with_spin_orbit_eV": 0.0, "magnetic_order": "none"}, "notes_on_the_results": {"notes": ["HSE06 with spin–orbit coupling wasn't run, since so plain a metal would have no gap with it either.", "The remaining notes are on the crystal's structure and ground state.", "The crystal lies 50 meV per atom above another structure of this formula, one from the Materials Project in space group P6_3/mmc."]}, "run_times": {"this_property": ["HSE06 single point with band energies (4 atoms, 432 k-points, bands at 10 k-points): 18 s on 16 vCPUs (Intel Xeon)."]}}